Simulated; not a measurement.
{"formula": "Li3NpBr8", "space_group": "C2/m", "property": "band gap", "method": {"name": "HSE06, without phonons or spin–orbit coupling", "program": "dft", "known_error": "We have no test on such magnets, and in our tests on four magnetic dioxides of actinides HSE06 missed the measured gap by 0.3 eV on average."}, "notes": ["The least direct gap is taken within one spin.", "Whether the gap is direct is judged in the zone of the magnetic cell, which is twice as large as the crystal's primitive cell and folds its bands.", "HSE06 with spin–orbit coupling isn't set up here for magnets.", "Spin–orbit coupling, which is left out, splits a partly filled f shell, and may change this gap markedly.", "The remaining notes are on the crystal's structure and ground state.", "A partly filled 5f shell has several states in r²SCAN, and a calculation can end in one that is up to 0.1 eV per atom above the lowest, with another gap and another ranking of the magnetic orders.", "The ground state's moments on neptunium are the spins alone, without the orbital moments that spin–orbit coupling brings. The real moments on neptunium, and their order, may be quite different, or they may vanish.", "r²SCAN puts the filled 5f levels of neptunium too high and the empty ones too low, so the real gap may be much wider than r²SCAN's, as it was by 1.5 to 2 eV in our tests of three dioxides.", "r²SCAN+rVV10 can choose the wrong magnetic order, or give one to a crystal that really has none."], "caution": "The crystal's structure or ground state is in some doubt; see the notes after the results.", "structure": {"cell": {"a": 13.651, "b": 7.89, "c": 7.684, "beta": 126.75}, "sites": [["Li", "2a", 0, 0, 0], ["Li", "4e", 0.25, 0.25, 0], ["Np", "2b", 0, 0.5, 0], ["Br", "4i", 0.233, 0, 0.1998], ["Br", "4i", 0.253, 0, 0.7424], ["Br", "8j", 0.0077, 0.2635, 0.2592]], "relaxed_in": "r²SCAN+rVV10", "starting_structure": "a calculated one from the Alexandria database"}, "values": {"band_gap_eV": 0.95, "gap_type": "between opposite spins", "least_direct_gap_eV": 0.97, "band_gap_with_spin_orbit_eV": null}, "ground_state": {"method": "r²SCAN+rVV10", "program": "dft", "energy_above_hull_meV_per_atom": 95, "band_gap_eV": 0.42, "magnetic_order": "ferrimagnetic"}, "notes_on_the_results": {"notes": ["The valence top is in the spin of the negative moments, and the conduction bottom in the other.", "The remaining notes are on the crystal's structure and ground state.", "The crystal's structure is within 0.1 Å of space group R-3m.", "Its opposed Np moments are equal, as in an antiferromagnet, and it counts as ferrimagnetic only because the cell that was calculated lacks the symmetry that relates their sites in the structure that is given.", "In its magnetic order, a distortion shifts atoms by up to 0.02 Å, which is averaged out in the structure that is given."]}, "run_times": {"this_property": ["HSE06 single point with band energies, 2 runs (24 atoms, 15 k-points, bands at 8 k-points, spin-polarised): 12 to 15 min each on 32 vCPUs (Intel Xeon).", "PBEsol+U single point, 2 runs (24 atoms, 4 k-points, spin-polarised): 35 to 79 s each on 4 vCPUs (Intel Xeon).", "PBEsol+U search for the lowest filling of the orbitals (24 atoms, 4 k-points, spin-polarised, light settings): 9.3 min on 4 vCPUs (Intel Xeon).", "Together these used 15 vCPU-hours."]}}